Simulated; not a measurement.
{"formula": "SmTbY2N4", "space_group": "P2/m", "property": "band gap", "method": {"name": "HSE06, without phonons or spin–orbit coupling", "program": "our DFT code", "known_error": "In our tests on six semiconductors with 4f electrons in the core, HSE06's gap was narrower than the measured one, mostly an edge of absorption, by 0.35 eV on average and by up to 0.6."}, "notes": ["Real 4f levels can lie within the gap, and absorb light below it.", "Coordinates of k are in the reciprocal axes of the conventional cell.", "The remaining notes are on the crystal's structure and ground state.", "Sm and Tb are calculated as trivalent, with their 4f electrons held in the core, so those moments and levels are left out. Their PAW files are pslibrary's, regenerated with an added f projector that was set by agreement with VASP.", "Sm's empty 4f level may really lie below the conduction band, and narrow the gap."], "structure": {"cell": {"a": 6.056, "b": 3.496, "c": 6.055, "beta": 109.46}, "sites": [["Sm", "1a", 0, 0, 0], ["Tb", "1f", 0, 0.5, 0.5], ["Y", "1e", 0.5, 0.5, 0], ["Y", "1g", 0.5, 0, 0.5], ["N", "2m", 0.2529, 0, 0.7485], ["N", "2n", 0.2548, 0.5, 0.2541]], "relaxed_in": "r²SCAN", "starting_structure": "a calculated one from the Alexandria database"}, "values": {"band_gap_eV": 0.88, "gap_type": "direct", "valence_top_at": "Γ", "conduction_bottom_at": "Γ", "least_direct_gap_eV": 0.88}, "ground_state": {"method": "r²SCAN", "program": "our DFT code", "energy_above_hull_meV_per_atom": 7, "band_gap_eV": 0.39, "magnetic_order_without_4f_moments": "none"}, "notes_on_the_results": {"notes": ["The conduction bands are as low at the zone-boundary point k = (0.5, 0.5, −0.5), to within 0.01 eV."]}, "run_times": {"this_property": ["Our DFT code, HSE06 single point with band energies (8 atoms, 128 k-points, bands at 1 k-point): 61 s on 16 vCPUs (Intel Xeon)."]}}